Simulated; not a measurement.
{"formula": "Sr2AlO3F", "space_group": "P4/nmm", "property": "Seebeck coefficient against doping and temperature", "of": {"carriers": "holes"}, "method": {"name": "Boltzmann equation at a constant relaxation time, on r²SCAN's bands with spin–orbit coupling", "program": "The DFT code and BoltzTraP2 26.3.1", "known_error": "In our only tests with gaps over 1 eV in r²SCAN, on three oxides and TiCoSb, whose gaps reach 2.2 eV, it fell short of all 14 measured coefficients, typically by a third. Our checks add no k-points between the lines that a note describes, so a value can occasionally be off by several times what they show, above all where many bands cross near an edge, as in a supercell."}, "notes": ["Each mass is that of one parabolic band with as many holes and the same conductivity or Seebeck coefficient.", "While one sign of carrier conducts, the coefficient depends on how the relaxation time changes with energy, and not on its length. The second set of values has scattering in proportion to the density of states, which in doped crystals missed measurements by more, nearly always falling short, and sometimes had the wrong sign.", "The highest power factor is sought among the dopings of 10¹⁷ to 10²¹ per cm³ that give the coefficient the carriers' own sign, and leave the Fermi level within 0.5 eV of the gap.", "Doping only moves the Fermi level in the static crystal's bands, which is crude at 10²¹ per cm³. Phonon drag and polarons are left out, and whether the crystal can be so doped or so heated isn't calculated.", "The remaining notes are on the crystal's structure and ground state.", "The gap in r²SCAN is typically 20 to 30% too narrow, by our tests."], "caution": "Some of these results are doubtful; see the notes after them.", "values": {"net_doping_per_cm3": [1e+18, 1e+19, 1e+20, 1e+21], "seebeck_coefficient_microvolt_per_K": {"300 K": [596, 397, 199, 39], "600 K": [656, 457, 259, 77], "900 K": [693, 494, 296, 108]}, "seebeck_coefficient_with_scattering_by_density_of_states_microvolt_per_K": {"300 K": [591, 393, 194, 31], "600 K": [646, 448, 249, 61], "900 K": [677, 479, 280, 85]}, "seebeck_coefficient_by_axis_microvolt_per_K": {"a": {"300 K": [596, 397, 199, 39], "600 K": [656, 457, 259, 77], "900 K": [693, 494, 296, 108]}, "c": {"300 K": [null, null, null, null], "600 K": [null, null, null, null], "900 K": [null, null, null, null]}}, "conductivity_over_relaxation_time_1e18_per_ohm_m_s": {"300 K": [0.022, 0.22, 2.1, 19], "600 K": [0.02, 0.2, 2.0, 18], "900 K": [0.019, 0.19, 1.9, 17]}, "conductivity_over_relaxation_time_by_axis_1e18_per_ohm_m_s": {"a": {"300 K": [0.032, 0.32, 3.2, 28], "600 K": [0.031, 0.31, 3.0, 27], "900 K": [0.029, 0.29, 2.9, 26]}, "c": {"300 K": [null, null, null, null], "600 K": [null, null, null, null], "900 K": [null, null, null, null]}}, "fermi_level_below_the_valence_band_top_eV": {"300 K": [-0.13, -0.07, 0.0, 0.17], "600 K": [-0.29, -0.17, -0.05, 0.17], "900 K": [-0.47, -0.29, -0.11, 0.15]}, "conductivity_mass_in_electron_masses": {"300 K": [1.3, 1.3, 1.3, 1.5], "600 K": [1.4, 1.4, 1.4, 1.6], "900 K": [1.5, 1.5, 1.5, 1.6]}, "seebeck_mass_in_electron_masses": {"300 K": [2.2, 2.2, 2.1, 1.3], "600 K": [1.8, 1.8, 1.7, 1.3], "900 K": [1.6, 1.6, 1.5, 1.3]}, "highest_power_factor_over_relaxation_time_1e10_W_per_m_K2_s": {"300 K": 8.7, "600 K": 16, "900 K": 24}, "doping_at_that_power_factor_per_cm3": {"300 K": 1e+20, "600 K": 3e+20, "900 K": 4e+20}, "seebeck_coefficient_at_that_power_factor_microvolt_per_K": {"300 K": 170, "600 K": 172, "900 K": 170}, "gap_of_these_bands_eV": 4.07}, "structure": {"origin_choice": 2, "cell": {"a": 3.725, "c": 13.21}, "sites": [["Sr", "2c", 0.25, 0.25, 0.1018], ["Sr", "2c", 0.25, 0.25, 0.3765], ["Al", "2c", 0.25, 0.25, 0.7743], ["O", "2c", 0.25, 0.25, 0.9117], ["O", "4f", 0.75, 0.25, 0.2513], ["F", "2c", 0.25, 0.25, 0.5686]], "relaxed_in": "r²SCAN", "starting_structure": "a calculated one, made by putting other elements into a structure from the Materials Project or the Crystallography Open Database and relaxing it with the learned potential PET-OMat"}, "ground_state": {"method": "r²SCAN", "program": "dft", "energy_above_hull_meV_per_atom": 17, "magnetic_order": "none"}, "notes_on_the_results": {"notes": ["The bands have a gap of 4.07 eV, against a gap of 4.07 eV without spin–orbit coupling.", "The sums count the calculated bands' states within 1.2 eV of the band edges, with BoltzTraP2's limit on the Fermi function's argument (fd._FD_XMAX) set to 60. For the second set, our script finds the mean squared velocity at each energy in bins of 0.005 meV, on up to eight randomly shifted k-meshes.", "BoltzTraP2 interpolated the bands from 309 k-points that symmetry leaves distinct, and misses further points near the edges by about 1 meV. The crystal's lattice planes lie up to 13.2 Å apart, so each k-point near a band edge was put on a line of 16 across the zone, at right angles to those planes. As a check, the sums were repeated with lines of half as many, and with a Fourier series that is smoother from one line to the next, each time with other random shifts. That changes the given tables of Seebeck coefficients and conductivities by 1% or less, with a coefficient's size taken as at least 86 μV/K and at most 500. Any that it changes by over 5%, or doesn't give, is null, as is an axis's coefficient wherever its conductivity is. So is any mass or power factor that rests on one, or itself changes by over 10%, or whose best doping isn't settled.", "The values without an axis are for grains of all orientations side by side. It can conduct under 5% as well along c as it does at best, so the coefficient there is of little use."]}, "run_times": {"this_property": ["r²SCAN+SOC single point with band energies, 3 runs (14 atoms, 50 k-points): from 7 s (bands at 30 k-points) to 12 s (bands at 77 k-points) on 16 vCPUs (AMD EPYC), summing to 26 s.", "r²SCAN+SOC single point with band energies (14 atoms, 50 k-points, bands at 229 k-points): 61 s on 16 vCPUs (Intel Xeon).", "BoltzTraP2, band interpolation and Boltzmann transport, 3 runs (14 atoms, 8 bands): from 19 s (173 irreducible k-points) to 26 s (309 irreducible k-points) on 4 vCPUs (AMD EPYC), summing to 68 s.", "Together these used 28 vCPU-minutes."]}}